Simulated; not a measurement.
{"formula": "ScAl7N8", "space_group": "Cm", "property": "point defect", "of": {"defect": "Sc on Al's site", "site": ["Al", "2a", 0.0914, 0, 0.6677]}, "method": {"name": "HSE06 supercell at one k-point, with the atoms relaxed from where r²SCAN left them after a search in PBEsol, and corrected for its size, with r²SCAN's changes of energy in a larger supercell of 128 atoms", "program": "VASP 6.6.1, with our DFT code for the band gap and the permittivities, and pydefect 0.10.1 for the correction", "known_error": "This sort of defect wasn't checked systematically, but donors' levels deeper than 0.1 eV were 0.3 eV from measured ones on average, and anion vacancies' 0.5 eV; those tests had no larger supercell and no relaxation in the hybrid."}, "notes": ["Where Sc has a partly filled d or f shell, its levels are less sure, since its starting structures and spins are r²SCAN's, and a hybrid too can misplace such a shell.", "An electron that might trap itself beside it wasn't sought. Only the nearest neighbours are listed, so longer bonds may be left out. An element's sites are numbered in the order in which the structure lists them.", "The remaining notes are on the crystal's structure and ground state.", "The gap in r²SCAN is typically 20 to 30% too narrow, by our tests."], "caution": "Some of these results are doubtful; see the notes after them.", "structure": {"cell": {"a": 10.037, "b": 6.321, "c": 7.426, "beta": 132.42}, "sites": [["Sc", "2a", 0, 0, 0], ["Al", "2a", 0.0914, 0, 0.6677], ["Al", "2a", 0.5068, 0, 0.0055], ["Al", "2a", 0.5827, 0, 0.6645], ["Al", "4b", 0.2544, 0.253, 0.5017], ["Al", "4b", 0.3413, 0.2476, 0.1728], ["N", "2a", 0.2063, 0, 1.0004], ["N", "2a", 0.2828, 0, 0.6683], ["N", "2a", 0.7004, 0, 0.0034], ["N", "2a", 0.762, 0, 0.6476], ["N", "4b", 0.0329, 0.2643, 0.1804], ["N", "4b", 0.4455, 0.2523, 0.5033]], "relaxed_in": "r²SCAN", "starting_structure": "an ordered model of a disordered alloy, made by putting other elements into a structure from the Materials Project or the Crystallography Open Database and relaxing it with the learned potential PET-OMat"}, "values": {"host_band_gap_eV": 5.38, "stable_charges": [0], "further_charges_may_be_stable": true, "transition_levels": []}, "ground_state": {"method": "r²SCAN", "program": "our DFT code", "energy_above_hull_meV_per_atom": 84, "magnetic_order": "none"}, "notes_on_the_results": {"notes": ["Charges from +2 to −2 were calculated, in a supercell of 64 atoms whose images lie 9.8 Å apart. There, at one mean-value k-point, away from Γ, VASP relaxed 99 defect structures with PBEsol, and then, with r²SCAN, the best at each charge that the defect held. A relaxation stops, often at its first step in the second functional, once it is predicted to gain under 4 meV more in the first or 8 meV in the second, and that gain is counted. One that runs out of steps may have up to 50 meV left. The size correction (after Kumagai and Oba) uses a static permittivity of 8.4 to 10.0 by axis. Each of three sites of Al had its own search through the charges. The numbers here are for the site Al1, on which the defect costs least in r²SCAN, to within 0.1 eV, in mid-gap. Of the five sites that Al has, only three were calculated.", "VASP then relaxed the perfect cell and five of the defect's structures in HSE06, on the same lattice. The perfect cell's atoms moved by up to 0.01 Å, which gained 0.00 eV, and the defect's structures were given the same moves beforehand. The valence-band top is the perfect cell's highest level, moved by r²SCAN's step from its k-point to the true top. The gap of 5.38 eV is HSE06's by our DFT code on r²SCAN's structure, plus the 0.03 eV by which relaxing widened it at the cell's k-point.", "The study in r²SCAN has these doubts. A hole traps itself beside it by 0.16 eV, and in the perfect crystal by 0.41 eV, so the defect hardly binds it, and the energy and levels at a charge of +1 aren't counted. The hybrid started only from its structures, so a level beside a charge of +1 isn't settled here either.", "With r²SCAN, VASP also relaxed the states that are stable or nearly so in a larger supercell, of 128 atoms whose images lie 11.9 Å apart, and corrected them likewise. That changed their energies by +0.02 eV at +1, +0.04 eV at 0 and 0.00 eV at −1. HSE06 wasn't run in that cell, and its energies at those charges are given the same changes.", "The defect is neutral at every Fermi level, with no level found in the gap. No positive state was found to be stable in the gap (though the crossing (+1/0) lies only 0.08 eV inside the valence band). No negative state was found to be stable in the gap (though the crossing (0/−1) lies only 0.02 eV inside the conduction band).", "Counting from the valence-band top, the study from r²SCAN's energies, in HSE06's gap of 5.35 eV on r²SCAN's structure, has (+1/0) at 0.16 eV. That study's energy at a charge of +1 isn't plain r²SCAN's, whose self-interaction tends to spread a carrier. The trapped hole's energy is taken from its orbital, as calculated in the same structure without that carrier. Not all of that study's levels are settled.", "At a charge of 0, it has 4 N at 2.04 to 2.09 Å, where Al had 4 N at 1.91 Å.", "The defect's own relaxation in HSE06 gained 0.01 eV at +2, 0.02 eV at +1, 0.01 eV at 0, 0.02 eV at −1 and 0.01 eV at −2.", "The levels on the other sites are only for information, and are from r²SCAN's energies in the first supercell, counted from HSE06's valence-band top. On Al2 it costs 0.01 eV more in mid-gap, and has (+1/0) at 0.45 eV; (0/−1) at 5.08 eV. On Al4 it costs 0.24 eV more in mid-gap, and has (+1/0) at 0.37 eV; (0/−1) at 5.13 eV.", "HSE06 often makes so wide a gap too narrow, by a few tenths of an eV or, in the widest, by over 2 eV, so levels may lie further from one edge or both than is given, and one just inside the true gap may be missed."]}, "run_times": {"this_property": ["Our DFT code, r²SCAN single point (16 atoms, 63 k-points): 8 s on 4 vCPUs (AMD EPYC).", "Our DFT code, HSE06 single point with band energies (16 atoms, 32 k-points, bands at 3 k-points): 47 s on 16 vCPUs (AMD EPYC).", "Our DFT code, r²SCAN single point with band energies (16 atoms, 108 k-points, bands at 4 k-points): 12 s on 4 vCPUs (AMD EPYC).", "Our DFT code, r²SCAN DFPT Γ-point phonons, permittivity and Born charges with their ground state (16 atoms, 63 k-points, 63-point k-mesh for the density and further k-points of its own for the field's response): 95 s on 16 vCPUs (Intel Xeon).", "pydefect, finite-size charge corrections, 126 runs: 1 to 3 s each on 4 vCPUs, summing to 4.6 min.", "Its runs, timed or not, include those on the perfect crystal, and the semilocal search for the defect's structures."]}}